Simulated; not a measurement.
{"formula": "Sc4BiSbN", "space_group": "Cmcm", "property": "magnetic ground state among collinear orders", "method": {"name": "r²SCAN", "program": "dft", "known_error": "On metals with no moment on V to Ni or in an f shell in our tests, it told rightly whether a magnet has a net moment or is an antiferromagnet in 4 of 7, gave moments to 7 of 18 that have no magnetic order, and made weak magnets' moments several times too large. Its competing phases and elements may have used any of our builds. Put on one zero, their energies agreed within 0.13 meV per atom in nine of ten, but about one magnetic run in fifty ended in another state."}, "notes": ["The moments are spins alone, and a site's is that within a sphere whose radius is about 0.4 of its atom's shortest bond.", "A label such as Sc1 counts that element's sites, in the structure's order.", "The values with spin–orbit coupling rest on a further run, with no atom moved and the spins started along c. All the others leave it out."], "caution": "Some of these results are doubtful; see the notes after them.", "structure": {"cell": {"a": 6.178, "b": 15.087, "c": 6.179}, "sites": [["Sc", "4c", 0, 0.0938, 0.25], ["Sc", "4c", 0, 0.4021, 0.25], ["Sc", "8d", 0.25, 0.25, 0], ["Bi", "4c", 0, 0.6013, 0.25], ["Sb", "4c", 0, 0.8947, 0.25], ["N", "4c", 0, 0.2493, 0.25]], "relaxed_in": "r²SCAN", "starting_structure": "a calculated one from the Alexandria database"}, "values": {"magnetic_order": "ferromagnetic", "kind_of_order_is_decided_in_this_method": false, "net_moment_μB_per_formula_unit": 1.55, "magnetisation_T": 0.13, "site_moments_μB": {"Sc1": 0.22, "Sc2": 0.23, "Sc3": 0.16, "N": -0.03}, "spin_polarisation_at_fermi_level_percent": -36, "with_spin_orbit": {"sizes_of_spin_moments_μB": {"Sc": 0.13}, "net_spin_moment_μB_per_formula_unit": 1.08}, "without_it_on_the_same_k_points": {"sizes_of_spin_moments_μB": {"Sc": 0.13}, "net_spin_moment_μB_per_formula_unit": 1.06}, "list_of_orders": [{"order": "parallel spins (0.2 μB on only half of the Sc)", "energy_meV_per_magnetic_atom": 0}, {"order": "spins opposed in all of the Sc1–Sc1 pairs at 4.19 Å, none of the bridged Sc2–Sc3 pairs at 5.40 Å and none of the other Sc1–Sc3 pairs at 5.42 Å (0.2 μB on only 1/4 of the Sc)", "energy_meV_per_magnetic_atom": 2.8}, {"order": "no moments", "energy_meV_per_magnetic_atom": 7.8}]}, "ground_state": {"method": "r²SCAN", "program": "dft", "energy_above_hull_meV_per_atom": 64}, "notes_on_the_results": {"notes": ["By their coarse meshes of k-points, the list's energies can be several meV off.", "The polarisation is averaged over about 0.1 eV, and is negative since it favours the minority spin.", "The magnetic order is undecided, since the lowest states are too close to rank with confidence. One of them has opposed spins and no net moment, and the values are for another. The pairs that N bridges at over 140° are Sc–N–Sc at 4.37 Å (179°) and 4.65 Å (180°). DFT often gives a metal weak moments that the real one lacks, so this one's may not be real.", "This is the lowest state found from 20 collinear starts. The list's distances and energies, per Sc, are from rougher runs with fewer k-points, on the structure relaxed from parallel spins. The list leaves out further states, from +8.0 up.", "Its states at the Fermi level have no value with spin–orbit coupling, since the ground state and the further runs with it and without it don't all have the same net moment, which may or may not be the coupling's doing."]}}